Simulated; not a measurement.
{"formula": "C12H14CuN4O5", "space_group": "C2", "property": "dielectric response", "method": {"name": "r²SCAN+rVV10 finite displacements for the vibrations and the Born charges, by forces and Berry phases, and HSE06 perturbation theory for the electronic permittivity, at 0 K, in its magnetic order", "program": "dft", "known_error": "In our tests of this method on magnetic insulators in which HSE06 gave a value, most of them with a U, the electronic permittivity was typically 5% from the measured one (12 crystals, whose mean errors reached 10%), and the static one typically 7% (15, many measured at room temperature, whose mean errors reached 21%), but no tested crystal was molecular or hydrogen-bonded or was made of layers or chains."}, "notes": ["Perturbation theory here doesn't take r²SCAN with spin, so the electronic permittivity is HSE06's, on the same structure.", "Harmonic stretches of bonds to H lie several per cent above the real ones.", "Any group that turns in the real crystal, and would add to the static permittivity, is held here in one orientation.", "The indices and the reflectance, at normal incidence, hold well below the gap and above the vibrations, and the polarisability is by Clausius and Mossotti's relation. A single permittivity is a mean over directions, and the single index and the reflectance follow from the mean electronic permittivity. The principal indices are listed lowest first, and the birefringence is their spread.", "Tensors have x along a and y in the plane of a and b, and a Born tensor is that of the atom at its site's listed position, with a row for each direction of the field. An element's sites are numbered in the structure's order.", "The listed frequencies are harmonic, at Γ and transverse, with each degenerate set given once. Stability away from Γ wasn't calculated.", "The static permittivity is for a cell that keeps its shape, so it leaves out any part from a piezoelectric strain.", "The remaining notes are on the crystal's structure and ground state.", "r²SCAN binds monovalent Cu in oxides too weakly against divalent Cu and the metal, by about 0.1 eV for each Cu atom in our test against measurement. So it makes Cu₂O unstable against CuO and Cu, though the real one is stable.", "Without a U, the gap in r²SCAN+rVV10 of a compound with moments on an open d shell can be several times too narrow.", "r²SCAN+rVV10 can choose the wrong magnetic order, or give one to a crystal that really has none."], "values": {"static_permittivity": 3.92, "electronic_permittivity": 2.81, "ionic_permittivity": 1.11, "refractive_index": 1.68, "principal_refractive_indices": [1.585, 1.651, 1.787], "birefringence": 0.201, "reflectance_below_the_gap": 0.064, "electronic_polarisability_Å3_per_formula_unit": 29.5, "static_permittivity_tensor": [[4.45, 0, 0.4], [0, 3.68, 0], [0.4, 0, 3.62]], "electronic_permittivity_tensor": [[3.04, 0, 0.28], [0, 2.73, 0], [0.28, 0, 2.67]], "born_charges_e": [{"site": "Cu", "mean": 1.94, "tensor": [[2.31, 0, 0.16], [0, 1.34, 0], [0.15, 0, 2.16]]}, {"site": "C1", "mean": 1.5, "tensor": [[0.71, -0.61, -0.34], [-0.66, 2.39, -0.28], [-0.17, -1.08, 1.39]]}, {"site": "C2", "mean": 0.33, "tensor": [[0.57, -0.58, 0], [-0.26, 0.38, 0.08], [0.2, -0.06, 0.04]]}, {"site": "C3", "mean": 0.37, "tensor": [[0.51, 0.34, 0.49], [-0.05, 0.31, 0.17], [0.25, 0.37, 0.31]]}, {"site": "C4", "mean": 0.98, "tensor": [[2.12, 0.31, 0.78], [0.34, 0.3, 0.12], [0.83, 0.14, 0.54]]}, {"site": "C5", "mean": -0.43, "tensor": [[-0.83, -0.51, -0.01], [-0.16, -0.25, -0.09], [-0.14, -0.28, -0.22]]}, {"site": "C6", "mean": -0.4, "tensor": [[-0.72, -0.32, -0.44], [-0.03, -0.05, 0.13], [-0.26, -0.05, -0.44]]}, {"site": "O1", "mean": -1.18, "tensor": [[-1.05, 0, 0.04], [0, -1.38, 0], [-0.08, 0, -1.09]]}, {"site": "O2", "mean": -1.42, "tensor": [[-0.92, -0.36, 0.2], [-0.27, -1.65, -0.63], [0.22, -0.7, -1.7]]}, {"site": "O3", "mean": -1.44, "tensor": [[-1.06, 0.61, 0.17], [0.61, -1.94, -0.33], [-0.03, 0.14, -1.31]]}, {"site": "N1", "mean": -1.26, "tensor": [[-2.1, -0.2, -0.56], [-0.17, -0.75, -0.18], [-0.6, -0.14, -0.93]]}, {"site": "N2", "mean": -0.75, "tensor": [[-0.96, 0.09, -0.33], [0.13, -0.76, -0.19], [-0.28, -0.18, -0.53]]}, {"site": "H1", "mean": 0.61, "tensor": [[0.5, -0.07, -0.07], [-0.09, 0.61, 0.39], [0.02, 0.32, 0.72]]}, {"site": "H2", "mean": 0.58, "tensor": [[0.5, -0.5, 0.34], [-0.32, 0.59, -0.27], [0.18, -0.3, 0.66]]}, {"site": "H3", "mean": 0.54, "tensor": [[0.68, 0.51, -0.14], [0.38, 0.64, 0.04], [-0.06, 0.1, 0.3]]}, {"site": "H4", "mean": 0.13, "tensor": [[0.17, -0.03, -0.04], [-0.03, 0.09, -0.06], [-0.02, -0.07, 0.12]]}, {"site": "H5", "mean": 0.13, "tensor": [[0.13, 0.03, 0.03], [0.07, 0.04, -0.04], [0.02, -0.04, 0.21]]}, {"site": "H6", "mean": 0.07, "tensor": [[0.04, 0.03, -0.07], [0.04, 0.03, 0.08], [-0.11, 0.06, 0.13]]}, {"site": "H7", "mean": 0.08, "tensor": [[0.02, -0.04, -0.09], [-0.07, 0.04, 0.02], [-0.08, -0.01, 0.17]]}], "infrared_active_frequencies_cm-1": [76, 91, 95, 97, 109, 113, 126, 126, 133, 140, 147, 152, 160, 170, 191, 206, 215, 216, 234, 272, 277, 289, 291, 297, 367, 414, 418, 430, 437, 453, 502, 514, 520, 529, 574, 579, 582, 638, 652, 660, 676, 679, 681, 741, 747, 759, 764, 785, 838, 838, 851, 859, 870, 870, 875, 903, 965, 966, 990, 990, 1035, 1042, 1067, 1071, 1075, 1076, 1134, 1137, 1225, 1236, 1331, 1339, 1342, 1366, 1367, 1395, 1398, 1421, 1488, 1493, 1546, 1555, 1565, 1566, 1608, 1624, 1651, 1659, 1663, 1673, 1703, 3168, 3168, 3170, 3170, 3185, 3185, 3195, 3196, 3359, 3373, 3500, 3502, 3544, 3580], "permittivity_that_each_adds": [0.02, 0.03, 0.01, 0.02, 0.01, 0.11, 0.02, 0.07, 0.05, 0.02, 0.0, 0.01, 0.02, 0.0, 0.02, 0.07, 0.03, 0.0, 0.03, 0.0, 0.01, 0.0, 0.01, 0.09, 0.01, 0.0, 0.0, 0.01, 0.01, 0.02, 0.0, 0.08, 0.0, 0.0, 0.0, 0.01, 0.01, 0.06, 0.03, 0.01, 0.0, 0.01, 0.01, 0.0, 0.0, 0.0, 0.0, 0.03, 0.0, 0.01, 0.0, 0.0, 0.0, 0.0, 0.0, 0.0, 0.0, 0.0, 0.0, 0.0, 0.0, 0.0, 0.0, 0.0, 0.0, 0.0, 0.0, 0.0, 0.01, 0.0, 0.02, 0.0, 0.0, 0.0, 0.0, 0.0, 0.0, 0.0, 0.0, 0.0, 0.0, 0.0, 0.0, 0.0, 0.01, 0.03, 0.01, 0.0, 0.02, 0.01, 0.0, 0.0, 0.0, 0.0, 0.0, 0.0, 0.0, 0.0, 0.0, 0.01, 0.0, 0.01, 0.0, 0.0, 0.0], "other_optical_frequencies_cm-1": [], "highest_polar_longitudinal_frequency_cm-1": 3589}, "structure": {"cell": {"a": 16.596, "b": 6.108, "c": 6.791, "beta": 107.47}, "sites": [["Cu", "2a", 0, 0.0114, 0], ["C", "4c", 0.0052, 0.8362, 0.3897], ["C", "4c", 0.1588, 0.7835, 0.0741], ["C", "4c", 0.1732, 0.1149, 0.2432], ["C", "4c", 0.2029, 0.3912, 0.7129], ["C", "4c", 0.2416, 0.5832, 0.6679], ["C", "4c", 0.2432, 0.7377, 0.156], ["O", "2a", 0, 0.3767, 0], ["O", "4c", 0.0122, 0.012, 0.7129], ["O", "4c", 0.0286, 0.6616, 0.3305], ["N", "4c", 0.1197, 0.3572, 0.6368], ["N", "4c", 0.1228, 0.9699, 0.1138], ["H", "4c", 0.0082, 0.4734, 0.1185], ["H", "4c", 0.0826, 0.4661, 0.5364], ["H", "4c", 0.0916, 0.2222, 0.673], ["H", "4c", 0.1171, 0.6672, 0.972], ["H", "4c", 0.1427, 0.2625, 0.2731], ["H", "4c", 0.2042, 0.7073, 0.5667], ["H", "4c", 0.2319, 0.0846, 0.8814]], "relaxed_in": "r²SCAN+rVV10", "starting_structure": "a measured one from the Crystallography Open Database"}, "ground_state": {"method": "r²SCAN+rVV10", "program": "dft", "energy_above_hull_meV_per_atom": 169, "magnetic_order": "antiferromagnetic"}, "notes_on_the_results": {"notes": ["Of the 1.11 that the ions add to the mean permittivity, 0.11 comes from the vibration at 113 cm⁻¹ (kinetic energy 72% O and 12% C) and 0.09 from that at 297 cm⁻¹ (42% Cu, 37% O and 14% C). The polar vibrations' mean frequency, weighted by what each adds and taken over inverse squares, is 193 cm⁻¹. That leaves out those under 95 cm⁻¹, which together add only 0.04.", "The lowest optical vibration's kinetic energy is 48% O, 34% C and 12% N, and the highest one's 92% H.", "For comparison, the crystal was relaxed again and calculated wholly in PBEsol, with a U of 7 eV on Cu, without dispersion forces. Its volume there is 2.4% larger. Its gap on the k-mesh is then 1.47 eV. That gives a mean electronic permittivity of 3.09 and a static one of 4.33, with the lowest vibration at 75 cm⁻¹. That relaxation, and any run in PBEsol with phonons or Berry phases, count in this record's times, but not in its values."]}, "run_times": {"this_property": ["r²SCAN+rVV10 finite-difference Γ-point phonons with their ground state (72 atoms, 30 k-points, spin-polarised): 56 min on 16 vCPUs (AMD EPYC).", "r²SCAN+rVV10 single point with Berry-phase polarisation, 109 runs (72 atoms, 75 k-points, spin-polarised): 48 s to 5.8 min each on 16 vCPUs, summing to 3.7 h.", "HSE06 single point (72 atoms, 9 k-points, spin-polarised): 80 s on 16 vCPUs (AMD EPYC).", "HSE06 DFPT permittivity and Born charges with their ground state (72 atoms, 9 k-points, further k-points of its own for the field's response, spin-polarised): 5.2 min on 32 vCPUs (AMD EPYC).", "PBEsol+U single point, 2 runs (72 atoms, 25 k-points, spin-polarised): 20 to 30 s each on 16 vCPUs (AMD EPYC).", "PBEsol+U search for the lowest filling of the orbitals (72 atoms, 9 k-points, spin-polarised, light settings): 20 s on 16 vCPUs (AMD EPYC).", "PBEsol+U relaxation, 2 runs (72 atoms, spin-polarised): 81 s (72 k-points, 2 steps) and 3.3 min (25 k-points, 11 steps) on 16 vCPUs (AMD EPYC).", "PBEsol+U single point with band energies, 2 runs (72 atoms, 72 k-points, spin-polarised): 97 s (bands at 41 k-points) and 2.1 min (bands at 56 k-points) on 16 vCPUs (AMD EPYC).", "PBEsol+U DFPT Γ-point phonons, permittivity and Born charges with their ground state (72 atoms, 36 k-points, further k-points of its own for the field's response, spin-polarised): 32 min on 16 vCPUs (AMD EPYC).", "Together these used 88 vCPU-hours."]}}